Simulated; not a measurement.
{"formula": "Ce3PuO8", "space_group": "R-3m", "property": "magnetic ordering temperature, exchange couplings and magnons", "method": {"name": "r²SCAN+U (U = 1 eV on Ce and 1 eV on Pu) fit to collinear orders' energies, with a classical Monte Carlo", "program": "The DFT code and UppASD 6.0.2", "known_error": "Our tests had too few crystals with such spins to give its error."}, "notes": ["These values belong to the calculated collinear order, which may well not be the real one, and another order would have others.", "The couplings are from the energies of collinear orders, with the relaxed crystal held. 6 runs were made, in cells of up to 24 atoms. The k-meshes have 36 to 49 points.", "The Curie–Weiss temperature is much rougher than an ordering temperature, and can have the wrong sign where couplings compete.", "With the same couplings, quantum spins S would have mean-field and Curie–Weiss temperatures (S + 1)/S times as large as these classical ones.", "With a U the couplings and magnons may still be too strong. Classical spins order too low, which can hide that in the temperature.", "The remaining notes are on the crystal's structure and ground state.", "In our tests on UO₂, CeO₂ and CeF₃, the gap in r²SCAN+U was about 1 to 3 eV too narrow (against the measured gaps in Chen and Kaltsoyannis, J. Phys. Chem. C 126, 11426, 2022; Lukens et al., Chemical Science, 2023; and Itoh et al., Journal of Luminescence, 2009).", "With spin–orbit coupling a gap in r²SCAN+U is usually too narrow, so it needn't be nearer the real one than the gap without.", "r²SCAN+U can choose the wrong magnetic order, or give one to a crystal that really has none."], "caution": "Some of these results are doubtful; see the notes after them.", "structure": {"cell": {"a": 3.836, "c": 37.72}, "sites": [["Ce", "3a", 0, 0, 0], ["Ce", "6c", 0, 0, 0.2499], ["Pu", "3b", 0, 0, 0.5], ["O", "6c", 0, 0, 0.0626], ["O", "6c", 0, 0, 0.1866], ["O", "6c", 0, 0, 0.3124], ["O", "6c", 0, 0, 0.4377]], "relaxed_in": "r²SCAN+U (U = 1 eV on Ce and 1 eV on Pu)", "starting_structure": "a guess, made by putting other elements into another crystal's structure, and relaxing or resizing it with learned potentials"}, "values": {"curie_temperature_K": null}, "ground_state": {"method": "r²SCAN+U", "program": "dft", "energy_above_hull_meV_per_atom": 0, "magnetic_order": "ferromagnetic", "kind_of_order_is_decided_in_this_method": false}, "notes_on_the_results": {"notes": ["Because of the f moments of Pu, none of the figures below is given as a value.", "They are fitted to E = −Σ J e·e over pairs of unit vectors, so a positive J favours parallel spins. There are 2 couplings, out to 12.8 Å, which take in those of longer bonds. The fit has no separate term for 2 bonds within that reach, the shortest at 6.64 Å, so their couplings are either missing or taken in by others. The model lacks a coupling between spins two steps apart along a row of neighbours, at 7.7 Å, which no order in a merely doubled cell can show. The fit misses the energies by 0.00 meV per spin, where those energies span 8.7 meV per spin. The spins are Pu 4.0 μB, by the orders' net moments. Spin–orbit coupling is left out, and the functional describes the f moments of Pu badly, so what follows may be far from the truth.", "The chief couplings in meV, each with the first atom's number of such neighbours: Pu–Pu +2.18 (6 at 3.84 Å), 0.00 (6 at 12.77 Å).", "All of one atom's couplings add up to: Pu +13.1 meV.", "In the model this order is stable against every small turn, so no spiral, canting or other order lies lower. But the coupling that the model lacks, two steps along a row, can turn such an order into a spiral, and usually lowers the ordering temperature. So a spiral isn't ruled out for the crystal.", "In a classical Monte Carlo (UppASD) it orders at 24 K, against 51 K in mean field. In one direction its order has next to no stiffness, since its layers or chains are hardly coupled or since couplings cancel, and a lone layer or chain of such spins never quite orders. So the Monte Carlo's figure is only an estimate: the temperature at which the order spreads across the finite sample that was simulated, or across one of its layers. Whether and where the real crystal orders would depend on its anisotropy and on quantum fluctuations, which are left out. The Curie–Weiss temperature is +51 K for these classical spins.", "Magnons, by UppASD's linear spin-wave theory without anisotropy: their band is 9.8 meV wide, and some spins twist almost freely, at least in one direction, so no stiffness is given for the long waves.", "The remaining notes are on the crystal's structure and ground state.", "The ground state's moments on plutonium are the spins alone, without the orbital moments that spin–orbit coupling brings. The real moments on plutonium, and their order, may be quite different, or they may vanish.", "The magnetic order is undecided, since the lowest states are too close to rank with confidence."]}, "run_times": {"this_property": ["r²SCAN+U single point, 4 runs (24 atoms, 36 k-points, spin-polarised): 25 to 52 s each on 16 vCPUs, summing to 2.4 min.", "r²SCAN+U single point, 2 runs (24 atoms, 49 k-points, spin-polarised): 52 s to 2.1 min each on 4 vCPUs.", "UppASD, classical Heisenberg Monte Carlo temperature scan with the model's ground state and spin waves (1 spin and 6 couplings per cell, supercells of some thousands of spins): 36 s on 16 vCPUs (AMD EPYC).", "Together these used 60 vCPU-minutes."]}}